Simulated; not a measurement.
{"formula": "Li2AuTl", "space_group": "F-43m", "property": "plasma frequency and Fermi velocity", "method": {"name": "r²SCAN", "program": "The DFT code and BoltzTraP2 26.3.1", "known_error": "In our tests on 28 metals, its plasma frequencies missed the measured ones by 13% in the median and were mostly too high, most of all in the magnets Fe and FeSn, at 1.7 and 2.6 times the measured."}, "notes": ["BoltzTraP2 interpolated the bands from 104 irreducible k-points. The sums over the Fermi surface are at 300 K, without spin–orbit coupling. The plasma frequency is Drude's, unscreened. All electrons are taken to have one mean free path λ, which isn't calculated. Correlations that make electrons heavier are left out.", "The remaining notes are on the crystal's structure and ground state.", "A real form can lie above another if it is made at high pressure or temperature. DFT can also misrank two forms, as r²SCAN puts rutile above anatase, and hcp Co above bcc."], "caution": "The crystal's structure or ground state is in some doubt; see the notes after the results.", "structure": {"cell": {"a": 6.584}, "sites": [["Li", "4a", 0, 0, 0], ["Li", "4c", 0.25, 0.25, 0.25], ["Au", "4b", 0.5, 0.5, 0.5], ["Tl", "4d", 0.75, 0.75, 0.75]], "relaxed_in": "r²SCAN", "starting_structure": "a measured one from the Crystallography Open Database"}, "values": {"plasma_frequency_eV": 7.16, "rms_fermi_velocity_1e5_m_per_s": 10.9, "resistivity_times_mean_free_path_1e-16_ohm_m2": 10.6}, "ground_state": {"method": "r²SCAN", "program": "dft", "energy_above_hull_meV_per_atom": 6, "magnetic_order": "none"}, "notes_on_the_results": {"notes": ["On their own k-mesh, these sums have 0.30 states per eV and atom at the Fermi level.", "The remaining notes are on the crystal's structure and ground state.", "Another structure of this formula, one from the Materials Project in space group Fm-3m, lies 6 meV per atom below the crystal."]}, "run_times": {"this_property": ["r²SCAN single point with band energies, 3 runs (4 atoms, 9×9×9 k-mesh): from 7 s (bands at 45 k-points) to 15 s (bands at 320 k-points) on 4 vCPUs (AMD EPYC), summing to 30 s.", "BoltzTraP2, band interpolation and Boltzmann transport, 2 runs (4 atoms, 3 bands): 12 s (45 irreducible k-points) and 12 s (104 irreducible k-points) on 4 vCPUs (AMD EPYC).", "Together these used 3.6 vCPU-minutes."]}}